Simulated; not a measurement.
{"formula": "Y4Au3Al", "space_group": "Pmm2", "property": "orbital make-up of the electronic states", "method": {"name": "r²SCAN, with Löwdin's projections of the states", "program": "our DFT code", "known_error": "In our tests on 61 crystals, our DFT code and VASP agreed within 0.05 eV on a centre and 1 point on a share nine times in ten, but another choice of orbitals often changes a share by 10 to 60% of itself, and typically moves a centre by 0.1 eV, or by 0.3 for an early metal's d and 0.7 for a metal's p."}, "notes": ["Our DFT code projects the states on free atoms' orbitals, made orthogonal by Löwdin's method, and our own script averages over energy, so counts and shares are approximate.", "A shell's centre is the mean energy of the middle 80% of its filled states, over all its element's atoms, and its marks are the means around their 10% and 90% points. Its count includes its share of the bonds, so a formally empty shell has one too.", "Energies are from the Fermi level, and states are counted down to −12 eV, or −17 for Y 4d and Al 3p. A shell may have gaps between its marks, so its centre is a mean and needn't be a level. Weight in a distant band can pull a mark far out, and the centre too.", "Densities of states are of both spins, and are converged to about 5%, except beside narrow peaks and in dips. Those at the Fermi level are averaged over about 0.1 eV, so beside a steep edge they take in its tail.", "The rest of the states lies in shells that aren't named, such as most elements' outer s, or in no orbital, as between the atoms. Most metals' empty p shells aren't projected on, so their neighbours' counts and shares take in part of that weight.", "The d shell of Y is wide enough to take in part of the neighbours' states, so its weight in the filled states and at the Fermi level can be too high.", "These states are calculated without spin–orbit coupling, which would split Au 5d."], "structure": {"cell": {"a": 3.773, "b": 4.575, "c": 11.166}, "sites": [["Y", "1a", 0, 0, 0], ["Y", "1b", 0, 0.5, 0.2941], ["Y", "1c", 0.5, 0, 0.5069], ["Y", "1d", 0.5, 0.5, 0.7827], ["Au", "1a", 0, 0, 0.7313], ["Au", "1b", 0, 0.5, 0.5603], ["Au", "1c", 0.5, 0, 0.2224], ["Al", "1d", 0.5, 0.5, 0.0729]], "relaxed_in": "r²SCAN", "starting_structure": "a calculated one from the Alexandria database"}, "values": {"filled_shells": {"Y 4d": {"electrons_per_atom": 2.1, "centre_eV": -2.12, "lower_mark_eV": -5.6, "upper_mark_eV": -0.2}, "Au 5d": {"electrons_per_atom": 9.5, "centre_eV": -5.12, "lower_mark_eV": -5.9, "upper_mark_eV": -4.2}, "Al 3p": {"electrons_per_atom": 2.6, "centre_eV": -1.81, "lower_mark_eV": -5.2, "upper_mark_eV": -0.3}}, "states_at_the_fermi_level_per_eV_per_atom": 0.73, "mean_states_per_eV_per_atom_in_ranges_from_the_fermi_level": {"−1.5 to 0 eV": 0.65, "−0.3 to 0 eV": 0.92, "0 to 0.3 eV": 0.74, "0 to 1.5 eV": 0.79}, "shares_at_the_fermi_level_percent": {"Y 4d": 64, "Al 3p": 11, "Au 5d": 3, "the rest": 21}, "states_at_the_fermi_level_per_eV_per_atom_of_its_element": {"Y 4d": 0.93, "Au 5d": 0.054, "Al 3p": 0.66}}, "ground_state": {"method": "r²SCAN", "program": "our DFT code", "energy_above_hull_meV_per_atom": 25, "magnetic_order": "none"}, "notes_on_the_results": {"notes": ["Within 1.5 eV of the Fermi level the density of states, per eV and atom and averaged over about 0.1 eV, is highest (1.05) at +0.85 eV. Within 1.5 eV of the Fermi level it is lowest (0.42) at the lower end of that range."]}, "run_times": {"this_property": ["Our DFT code, r²SCAN single point with density of states (8 atoms, 320 k-points, 1,428-point k-mesh for the density of states): 32 s on 16 vCPUs (AMD EPYC)."]}}